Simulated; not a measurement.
{"formula": "CsMgZnCl5", "space_group": "C2/c", "property": "Bader charges", "method": {"name": "r²SCAN+rVV10, with Bader's analysis of the density", "program": "our DFT code", "known_error": "In our tests on over 100 crystals, our DFT code's and VASP's mean charges of an element differed by 0.01 e in the median, and by about 0.3 e at most, in perchlorates, where our DFT code's match a calculation with all the electrons."}, "notes": ["Sites are numbered by element in the order of the structure's list, and are given only where an element's atoms differ by 0.05 e or more.", "A Bader charge is not an oxidation state: in a salt it's usually smaller, and in an alloy it also counts how the atoms share the space.", "Our own script averages the atoms' charges, and gives any maximum of the density on a bond between two like atoms of a non-metal or metalloid to those atoms.", "The remaining notes are on the crystal's structure and ground state.", "The gap of a halide in r²SCAN+rVV10 is typically 25 to 35% too narrow, by our tests."], "values": {"mean_charges_e": {"Cs": 0.87, "Mg": 1.75, "Zn": 1.19, "Cl": -0.76}, "charges_of_unlike_sites_e": {"Cl1": -0.86, "Cl2": -0.74, "Cl3": -0.74}, "mean_basin_volumes_Å3": {"Cs": 36.0, "Mg": 5.7, "Zn": 12.6, "Cl": 32.5}}, "structure": {"cell": {"a": 8.82, "b": 11.745, "c": 9.09, "beta": 111.57}, "sites": [["Cs", "4e", 0, 0.3488, 0.25], ["Mg", "4a", 0, 0, 0], ["Zn", "4e", 0, 0.6944, 0.25], ["Cl", "4e", 0, 0.0624, 0.25], ["Cl", "8f", 0.1026, 0.196, 0.6027], ["Cl", "8f", 0.1965, 0.4131, 0.933]], "relaxed_in": "r²SCAN+rVV10", "starting_structure": "a calculated one from the Alexandria database"}, "ground_state": {"method": "r²SCAN+rVV10", "program": "our DFT code", "energy_above_hull_meV_per_atom": 46, "magnetic_order": "none"}, "run_times": {"this_property": ["Our DFT code, r²SCAN+rVV10 single point with Bader charges (16 atoms, 100 k-points): 18 s on 16 vCPUs (Intel Xeon)."]}}